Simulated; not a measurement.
{"formula": "Ag2F5", "space_group": "P-1", "property": "phonon spectrum", "method": {"name": "harmonic phonons by finite displacements in r²SCAN", "program": "The DFT code for the forces and phonopy 4.13 for the interpolation, with our own scripts for the force constants and sums", "known_error": "In our tests of r²SCAN on magnetic insulators, mostly with a U, the highest optical frequency at Γ, without any longitudinal shift, was typically 1% from the measured one and at worst 35% (17 crystals), and the entropy, which lacks the spins' part, up to 22% too low (4)."}, "notes": ["The force constants are from frozen waves at 8 distinct wavevectors, on a superlattice that is at least 9 Å across.", "The LO–TO splitting is from Born charges and ε∞ found by perturbation theory with PBEsol+U, on the crystal as relaxed in PBEsol+U, with a U of 5 eV on Ag, so the longitudinal modes and the highest frequency are less sure than the rest.", "The optical frequencies at Γ are without the shift of the longitudinal modes.", "The sums over the modes are given whether or not the crystal survives to each temperature, and leave out anharmonicity, thermal expansion and the spins' part.", "The forces are those of its calculated ferrimagnetic order at 0 K.", "An instability between the calculated wavevectors could be missed, as could a weak one to a uniform strain.", "The Debye temperature is that of a Debye spectrum with the same mean frequency, and can lie far from the usual one, which rests on the sound waves.", "The dispersion's lines are in the reciprocal axes of the conventional cell, and run from Γ up to the wave that doubles the primitive cell. A point with * is interpolated, which is least sure for the lowest branches, and can make a real mode imaginary. At ζ = 0 the longitudinal modes have their shift for that direction. On a superlattice under 10 Å across, a low mode with * can be off by half or more, as one was in our test of HfVGe. Here the interpolation may well make the lowest modes too soft.", "Wavevectors q are in the reciprocal axes of the conventional cell.", "The remaining notes are on the crystal's structure and ground state.", "r²SCAN can choose the wrong magnetic order, or give one to a crystal that really has none."], "caution": "Some of these results are doubtful; see the notes after them.", "values": {"has_imaginary_modes": null, "highest_frequency_cm-1": 602, "optical_frequencies_at_gamma_cm-1": [30, 31, 44, 59, 60, 62, 69, 74, 77, 78, 86, 88, 94, 94, 95, 99, 106, 109, 110, 114, 117, 123, 129, 132, 133, 146, 147, 149, 152, 156, 165, 169, 176, 179, 186, 192, 193, 201, 202, 204, 206, 219, 225, 229, 232, 237, 238, 241, 251, 257, 261, 263, 265, 270, 276, 278, 293, 300, 306, 333, 340, 375, 411, 432, 437, 440, 463, 471, 481, 484, 488, 492, 506, 526, 536, 543, 549, 563, 572, 572, 578], "highest_longitudinal_frequency_at_gamma_cm-1": 602, "frequencies_at_zone_boundary_cm-1": {"q = (0, 0, 1/2)": [14, 17, 32, 35, 41, 43, 49, 50, 61, 69, 70, 75, 81, 83, 86, 89, 92, 96, 101, 106, 108, 114, 115, 123, 126, 127, 129, 134, 138, 142, 155, 156, 161, 168, 171, 173, 178, 184, 189, 193, 198, 204, 211, 212, 213, 225, 228, 231, 233, 236, 240, 241, 258, 260, 266, 270, 275, 280, 282, 294, 298, 299, 332, 340, 376, 433, 438, 438, 440, 444, 461, 465, 482, 484, 506, 524, 525, 543, 547, 547, 565, 572, 575, 582], "q = (0, 1/2, 1/2)": [33, 36, 38, 39, 51, 54, 56, 57, 64, 68, 72, 76, 77, 82, 87, 89, 91, 96, 96, 99, 103, 106, 111, 112, 115, 127, 138, 142, 145, 150, 153, 158, 166, 170, 174, 176, 182, 186, 193, 196, 199, 200, 203, 220, 220, 231, 232, 238, 238, 242, 246, 251, 253, 258, 258, 260, 262, 278, 286, 295, 299, 302, 315, 331, 411, 412, 436, 445, 450, 467, 470, 477, 485, 487, 491, 499, 516, 527, 549, 550, 564, 568, 579, 585], "q = (0, 1/2, 0)": [33, 35, 39, 42, 51, 52, 59, 66, 68, 71, 71, 74, 77, 79, 81, 83, 86, 93, 94, 99, 101, 110, 111, 115, 121, 125, 138, 140, 144, 154, 155, 156, 162, 171, 176, 179, 180, 190, 191, 196, 198, 206, 208, 212, 223, 223, 232, 235, 241, 242, 245, 245, 254, 254, 260, 262, 276, 286, 287, 291, 294, 299, 312, 331, 413, 438, 440, 444, 447, 450, 456, 467, 476, 489, 491, 522, 523, 530, 534, 553, 568, 569, 581, 582], "q = (1/2, 1/2, 0)": [33, 44, 49, 54, 59, 59, 65, 68, 72, 73, 77, 80, 82, 84, 86, 90, 91, 92, 102, 102, 104, 106, 113, 120, 126, 128, 129, 137, 140, 149, 153, 162, 165, 169, 171, 174, 175, 185, 191, 193, 200, 205, 213, 215, 218, 219, 225, 229, 236, 243, 246, 248, 253, 256, 269, 271, 275, 279, 287, 294, 295, 304, 310, 337, 413, 438, 438, 440, 444, 451, 457, 469, 480, 483, 489, 523, 523, 530, 530, 550, 565, 568, 574, 574], "q = (1/2, 0, 0)": [36, 44, 46, 52, 53, 56, 56, 60, 65, 71, 72, 80, 80, 81, 86, 92, 95, 99, 103, 104, 108, 113, 119, 123, 126, 128, 132, 136, 147, 148, 153, 155, 159, 167, 168, 173, 174, 178, 180, 196, 196, 208, 210, 212, 216, 217, 218, 232, 235, 236, 248, 255, 256, 259, 259, 267, 270, 283, 288, 292, 302, 305, 337, 341, 384, 411, 426, 439, 447, 464, 469, 482, 484, 487, 493, 506, 527, 536, 545, 545, 559, 566, 574, 579], "q = (1/2, 1/2, 1/2)": [37, 39, 43, 48, 58, 62, 66, 68, 73, 76, 77, 79, 79, 86, 87, 90, 90, 95, 95, 103, 105, 111, 113, 120, 131, 131, 132, 138, 138, 144, 154, 158, 161, 165, 174, 176, 179, 182, 190, 190, 204, 206, 209, 216, 218, 220, 224, 237, 239, 246, 248, 251, 251, 258, 259, 268, 270, 281, 282, 289, 305, 307, 312, 337, 411, 413, 434, 440, 448, 468, 471, 481, 483, 486, 489, 497, 517, 527, 538, 548, 559, 574, 574, 576], "q = (1/2, 0, 1/2)": [43, 45, 48, 51, 54, 58, 60, 64, 64, 70, 72, 73, 79, 79, 87, 88, 91, 97, 100, 108, 108, 111, 114, 123, 130, 130, 134, 139, 147, 149, 151, 154, 160, 165, 169, 170, 176, 184, 184, 195, 197, 202, 206, 213, 214, 216, 225, 228, 233, 238, 240, 251, 259, 260, 264, 266, 281, 285, 289, 292, 296, 302, 337, 340, 382, 431, 435, 438, 442, 448, 461, 465, 482, 482, 506, 522, 523, 541, 543, 546, 563, 565, 574, 577]}, "dispersion_cm-1": {"(ζ, 0, 0)": {"ζ = 0": [0, 0, 0, 30, 31, 45, 59, 61, 62, 71, 74, 77, 78, 86, 88, 94, 94, 95, 99, 107, 109, 110, 114, 117, 123, 130, 132, 133, 146, 147, 149, 153, 157, 165, 170, 175, 182, 186, 192, 198, 201, 202, 206, 208, 221, 225, 229, 232, 237, 238, 241, 251, 257, 261, 264, 266, 270, 276, 277, 293, 302, 307, 334, 340, 375, 411, 432, 437, 440, 463, 471, 481, 484, 488, 492, 506, 534, 540, 545, 549, 567, 572, 578, 587], "ζ = 1/4*": [27, 35, 40, 41, 45, 52, 56, 58, 65, 69, 75, 77, 81, 84, 86, 90, 92, 95, 100, 105, 109, 114, 117, 120, 124, 128, 133, 138, 142, 147, 149, 153, 160, 166, 170, 174, 181, 185, 187, 196, 198, 202, 208, 210, 218, 222, 226, 228, 231, 239, 243, 245, 256, 263, 265, 269, 274, 282, 286, 295, 297, 301, 335, 340, 380, 433, 438, 438, 443, 447, 462, 466, 480, 485, 505, 517, 526, 543, 544, 548, 564, 569, 576, 580], "ζ = 1/2": [36, 44, 46, 52, 53, 56, 56, 60, 65, 71, 72, 80, 80, 81, 86, 92, 95, 99, 103, 104, 108, 113, 119, 123, 126, 128, 132, 136, 147, 148, 153, 155, 159, 167, 168, 173, 174, 178, 180, 196, 196, 208, 210, 212, 216, 217, 218, 232, 235, 236, 248, 255, 256, 259, 259, 267, 270, 283, 288, 292, 302, 305, 337, 341, 384, 411, 426, 439, 447, 464, 469, 482, 484, 487, 493, 506, 527, 536, 545, 545, 559, 566, 574, 579]}, "(0, ζ, 0)": {"ζ = 0": [0, 0, 0, 30, 31, 45, 59, 60, 62, 69, 74, 77, 78, 86, 88, 94, 94, 95, 99, 108, 109, 111, 114, 118, 123, 131, 132, 133, 146, 147, 149, 152, 157, 165, 170, 175, 179, 190, 192, 194, 201, 202, 206, 206, 219, 225, 229, 232, 237, 238, 241, 251, 258, 261, 263, 266, 270, 276, 279, 293, 300, 307, 333, 340, 375, 411, 432, 437, 440, 463, 471, 481, 484, 488, 492, 510, 529, 540, 549, 549, 569, 572, 577, 595], "ζ = 1/4*": [18, 21, 37, 42, 45, 46, 56, 60, 63, 67, 73, 78, 78, 79, 84, 86, 92, 94, 99, 101, 105, 109, 112, 119, 123, 129, 132, 141, 144, 150, 153, 157, 159, 169, 171, 177, 180, 187, 191, 196, 200, 203, 205, 210, 220, 227, 229, 237, 238, 240, 241, 243, 257, 259, 264, 268, 271, 277, 281, 291, 300, 302, 327, 332, 394, 419, 437, 441, 444, 464, 465, 468, 478, 488, 500, 510, 528, 534, 541, 553, 568, 571, 577, 589], "ζ = 1/2": [33, 35, 39, 42, 51, 52, 59, 66, 68, 71, 71, 74, 77, 79, 81, 83, 86, 93, 94, 99, 101, 110, 111, 115, 121, 125, 138, 140, 144, 154, 155, 156, 162, 171, 176, 179, 180, 190, 191, 196, 198, 206, 208, 212, 223, 223, 232, 235, 241, 242, 245, 245, 254, 254, 260, 262, 276, 286, 287, 291, 294, 299, 312, 331, 413, 438, 440, 444, 447, 450, 456, 467, 476, 489, 491, 522, 523, 530, 534, 553, 568, 569, 581, 582]}, "(0, 0, ζ)": {"ζ = 0": [0, 0, 0, 30, 31, 45, 59, 60, 62, 69, 74, 77, 78, 86, 88, 94, 94, 95, 99, 107, 109, 111, 114, 117, 123, 130, 132, 133, 146, 147, 149, 152, 157, 165, 169, 175, 179, 187, 192, 193, 201, 202, 205, 206, 219, 225, 229, 232, 237, 238, 241, 251, 257, 261, 263, 265, 270, 276, 278, 293, 302, 306, 333, 340, 375, 411, 432, 438, 440, 463, 471, 481, 484, 488, 492, 506, 536, 537, 548, 549, 570, 572, 577, 595], "ζ = 1/4*": [8, 17, 20, 24, 36, 45, 55, 58, 66, 67, 71, 76, 79, 86, 87, 88, 93, 98, 101, 103, 111, 113, 114, 118, 125, 128, 130, 134, 142, 144, 153, 155, 158, 167, 168, 177, 177, 186, 189, 193, 200, 204, 205, 209, 217, 224, 230, 232, 235, 237, 240, 243, 259, 262, 265, 268, 271, 276, 282, 293, 299, 304, 332, 340, 375, 419, 433, 437, 442, 461, 466, 469, 481, 484, 506, 509, 534, 539, 547, 548, 568, 572, 576, 588], "ζ = 1/2": [14, 17, 32, 35, 41, 43, 49, 50, 61, 69, 70, 75, 81, 83, 86, 89, 92, 96, 101, 106, 108, 114, 115, 123, 126, 127, 129, 134, 138, 142, 155, 156, 161, 168, 171, 173, 178, 184, 189, 193, 198, 204, 211, 212, 213, 225, 228, 231, 233, 236, 240, 241, 258, 260, 266, 270, 275, 280, 282, 294, 298, 299, 332, 340, 376, 433, 438, 438, 440, 444, 461, 465, 482, 484, 506, 524, 525, 543, 547, 547, 565, 572, 575, 582]}}, "density_of_states": {"bin_width_cm-1": 40, "percent_of_modes": [3, 13, 13, 10, 10, 11, 10, 5, 2, 1, 3, 6, 4, 5, 5, 0]}, "mean_frequency_cm-1": 244, "mean_frequency_by_element_cm-1": {"Ag": 170, "F": 273}, "debye_temperature_of_the_mean_frequency_K": 467, "widest_gap_cm-1": 34, "branch_groups": [{"branches": 64, "range_cm-1": [0, 341], "kinetic_energy_percent": {"F": 67, "Ag": 33}}, {"branches": 20, "range_cm-1": [375, 602], "kinetic_energy_percent": {"F": 87, "Ag": 13}}], "zero_point_energy_meV_per_atom": 45.3, "vibrational_free_energy_meV_per_atom": {"50 K": 45, "100 K": 41, "200 K": 25, "298 K": -1, "600 K": -120, "1000 K": -335}, "vibrational_entropy_J_per_K_mol_atoms": {"50 K": 3.7, "100 K": 10.1, "200 K": 21.0, "298 K": 29.1, "600 K": 45.2, "1000 K": 57.7}, "isochoric_heat_capacity_J_per_K_mol_atoms": {"50 K": 6.2, "100 K": 12.4, "200 K": 18.9, "298 K": 21.6, "600 K": 24.0, "1000 K": 24.6}, "isochoric_specific_heat_at_298_K_J_per_g_K": 0.486, "mean_on_site_force_constant_N_per_m": {"Ag": 325, "F": 111}, "rms_displacement_along_one_axis_at_298_K_Å": null, "rms_displacement_along_one_axis_at_0_K_Å": null, "rms_displacement_by_axis_at_298_K_Å": null}, "structure": {"cell": {"a": 4.923, "b": 7.373, "c": 11.178, "alpha": 88.72, "beta": 90.75, "gamma": 105.72}, "sites": [["Ag", "1a", 0, 0, 0], ["Ag", "1b", 0, 0, 0.5], ["Ag", "1c", 0, 0.5, 0], ["Ag", "1g", 0, 0.5, 0.5], ["Ag", "2i", 0.455, 0.2876, 0.2672], ["Ag", "2i", 0.4561, 0.7786, 0.2517], ["F", "2i", 0.0151, 0.6594, 0.6355], ["F", "2i", 0.069, 0.7766, 0.9234], ["F", "2i", 0.1164, 0.6256, 0.1599], ["F", "2i", 0.1639, 0.7304, 0.4079], ["F", "2i", 0.2103, 0.0551, 0.6595], ["F", "2i", 0.3092, 0.1677, 0.9133], ["F", "2i", 0.3439, 0.0497, 0.1845], ["F", "2i", 0.3878, 0.1457, 0.4191], ["F", "2i", 0.4414, 0.4749, 0.6483], ["F", "2i", 0.47, 0.5724, 0.8803]], "relaxed_in": "r²SCAN", "starting_structure": "a measured one from the Crystallography Open Database"}, "ground_state": {"method": "r²SCAN", "program": "dft", "energy_above_hull_meV_per_atom": 0, "magnetic_order": "ferrimagnetic"}, "notes_on_the_results": {"notes": ["No mode is imaginary at the wavevectors that were calculated. Between them the interpolation dips to 7i cm⁻¹ in a few modes, which is probably its own error. Calculated directly at q = (1/8, 0, −1/4), where it gave 6i, the lowest mode is 14 cm⁻¹.", "The zone's boundary is listed only where a wave doubles the cell. The softest mode there has 66% of its kinetic energy on Ag and 34% on F, and moves the atoms mostly along b.", "The displacements are unsettled and may be far off, and the sums at 50 to 200 K are less sure than the rest, since they rest on the longest waves, which the interpolation makes too soft.", "A mode at Γ or on the zone's boundary is too soft, beside the calculation's noise, to be sure of its frequency or that it's real.", "The remaining notes are on the crystal's structure and ground state.", "Its opposed Ag moments are equal, as in an antiferromagnet, and it counts as ferrimagnetic only because no symmetry relates their sites.", "Against the structure on which the magnetic orders were first compared, the lowest one's relaxation strains the crystal by up to 1.1% and shifts atoms by up to 0.15 Å.", "Without a U, the gap in r²SCAN of a compound with moments on an open d shell can be several times too narrow."]}, "run_times": {"this_property": ["r²SCAN single point, 400 runs (spin-polarised): from 94 s (28 atoms, 192 k-points) to 15 min (56 atoms, 96 k-points) on 16 vCPUs, summing to 43 h.", "r²SCAN single point, 42 runs (224 atoms, 24 k-points, spin-polarised): 9.8 to 29 min each on 32 vCPUs, summing to 15 h.", "PBEsol+U single point, 3 runs (28 atoms, spin-polarised): from 11 s (24 k-points) to 70 s (112 k-points) on 16 vCPUs (Intel Xeon), summing to 95 s.", "PBEsol+U search for the lowest filling of the orbitals (28 atoms, 8 k-points, spin-polarised, light settings): 49 s on 4 vCPUs (Intel Xeon).", "PBEsol+U relaxation (28 atoms, 48 k-points, spin-polarised, 10 steps): 2.3 min on 16 vCPUs (Intel Xeon).", "PBEsol+U single point with band energies, 3 runs (28 atoms, 112 k-points, spin-polarised): from 68 s (bands at 30 k-points) to 93 s (bands at 109 k-points) on 16 vCPUs (Intel Xeon), summing to 4.2 min.", "PBEsol+U DFPT permittivity and Born charges with their ground state (28 atoms, 72 k-points, further k-points of its own for the field's response, spin-polarised): 4.9 min on 16 vCPUs (Intel Xeon).", "phonopy, phonon spectrum and thermal properties from given force constants (28 atoms): 14 s on 4 vCPUs (AMD EPYC).", "phonopy, phonon density of states from given force constants (28 atoms): 6 s on 4 vCPUs (AMD EPYC).", "phonopy, phonon dispersion from given force constants (28 atoms): 2 s on 4 vCPUs (AMD EPYC).", "Together these used 1158 vCPU-hours."]}}